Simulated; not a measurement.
{"formula": "La2SnI8", "space_group": "C2/m", "property": "band gap", "method": {"name": "HSE06, without phonons or spin–orbit coupling, but for the values that name the coupling", "program": "dft", "known_error": "In our tests on 31 oxides and halides of Zn, Cd, Ga, In, Ge, Sn or Sb, HSE06's gap was nearly always narrower than the measured one, by 0.55 eV on average."}, "notes": ["The change that spin–orbit coupling makes to the gap is from HSE06 made self-consistent with it.", "Coordinates of k are in the reciprocal axes of the conventional cell."], "values": {"band_gap_eV": 2.42, "gap_type": "indirect", "valence_top_at": "zone-boundary point k = (0, 0, 0.5)", "conduction_bottom_at": "Γ", "least_direct_gap_eV": 2.57, "least_direct_gap_at": "zone-boundary point k = (1, 0, 0)", "band_gap_with_spin_orbit_eV": 2.3, "least_direct_gap_with_spin_orbit_eV": 2.46}, "structure": {"cell": {"a": 23.731, "b": 4.453, "c": 8.511, "beta": 93.34}, "sites": [["La", "4i", 0.3417, 0, 0.6743], ["Sn", "2a", 0, 0, 0], ["I", "4i", 0.1092, 0, 0.5454], ["I", "4i", 0.1343, 0, 0.034], ["I", "4i", 0.2613, 0, 0.312], ["I", "4i", 0.4851, 0, 0.7404]], "relaxed_in": "r²SCAN+rVV10", "starting_structure": "a calculated one from the Alexandria database"}, "ground_state": {"method": "r²SCAN+rVV10", "program": "dft", "energy_above_hull_meV_per_atom": 25, "band_gap_eV": 1.99, "band_gap_with_spin_orbit_eV": 1.89, "magnetic_order": "none"}, "run_times": {"this_property": ["HSE06 single point with band energies, 2 runs (11 atoms): 13 s (10 k-points, bands at 1 k-point) and 25 s (25 k-points, bands at 7 k-points) on 16 vCPUs.", "HSE06+SOC single point with band energies (11 atoms, 10 k-points, bands at 1 k-point): 36 s on 32 vCPUs (AMD EPYC).", "Together these used 29 vCPU-minutes."]}}